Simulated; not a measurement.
{"material": "amorphous Al₀.₉La₀.₁O₁.₅ on 4H-SiC", "family": "amorphous insulators on GaN and silicon carbide", "design": {"channel": "4H-SiC", "host": "Al", "guest": "La", "share": 0.1, "nitrogen": 0}, "what": "one periodic stack of amorphous Al₀.₉La₀.₁O₁.₅ and 4H-SiC(0001), with two interfaces", "formula": "Al40La4C120H24O78Si120", "method": "Quenched from the melt with the learned potential PET-MAD, and partly relaxed in r²SCAN with the channel's inner planes held. The barriers use this stack's line-up, HSE06 edges for the channel, and dielectric-dependent PBE0 edges for the vibrating glass. The channel is two mirrored halves, whose backs are capped with hydrogen and face each other across a gap.", "check_against_measurements": {"summary": "Barriers for holes were compared with 18 photoemission values from three groups, mostly of simple oxides on GaN. A change of insulator within one group's values was 0.63 eV off, against 1.03 eV for predicting no change, but among the metal oxides alone it was hardly better than predicting no change. Barriers for electrons failed the same check (1.6 eV off, no better than no change), and oxynitrides, the interface's own dipole and the other properties are unchecked.", "properties": {"barrier for holes": {"bar": "missed, with an error in a change of 0.63 eV, where 0.5 was allowed and predicting no change gives 1.03", "least_change_taken_as_resolved": "0.65 eV"}}, "failed": {"barrier for electrons": "an error in a change of 1.63 eV, against a bar of 0.50 and 1.60 for predicting no change"}}, "known_limit": "Against 12 measured cases on GaN and SiC, ten of this method's conduction edges were within about 0.8 eV, as often high as low. MgO's was about 3 eV too low, and that of an oxide of Al and Ti 1.5 eV too high. So a change in the barrier for electrons between insulators was no better than predicting none.", "caveats": ["By our own rule, a cell is partly crystallised if its cations' strongest Bragg peak is over half a perfect crystal's. Glassy ones have 0.15 to 0.4 of it, and some lie between.", "The hybrid's gaps of these glasses can miss those of real films by about 2 eV either way. Silica's is 9.9 eV against a measured 8.9 (Afanas'ev and Stesmans, 2000), and MgO's barriers on GaN are 2.3 eV for holes and 0.1 for electrons, against a measured 1.2 and 2.8 (Supardan and colleagues, 2019)."], "against_photoemission": "This very pair wasn't compared. In the check's Al₂O₃ on 4H-SiC, the insulator's conduction edge over the channel's valence edge is 0.82 eV below one group's measured value, and the barrier for holes is 0.71 eV above one group's measured value. This design may miss by another amount.", "quench_ps": 13.8, "partly_crystallised": false, "strongest_bragg_peak_of_the_cations": 0.189, "barriers_ev": {"electrons": 1.337, "holes": 2.593}, "r2scan_gap_at_one_k_point_ev": 2.596, "largest_force_left_ev_angstrom": 0.117, "structure_from_learned_potential": {"lattice_angstrom": [[9.228, 5.328, 0.0], [-9.228, 5.328, 0.0], [0.0, 0.0, 44.695]], "sites_fractional": [["Si", 0.0018, 0.5033, 0.6136], ["Si", 0.1679, 0.8333, 0.6136], ["Si", 0.9948, 0.0001, 0.6137], ["Si", 0.1645, 0.3318, 0.6141], ["Si", 0.3346, 0.6697, 0.6127], ["Si", 0.3289, 0.1663, 0.6134], ["Si", 0.5001, 0.5028, 0.6131], ["Si", 0.6666, 0.8365, 0.6117], ["Si", 0.4998, 0.0081, 0.6133], ["Si", 0.6656, 0.3432, 0.6149], ["Si", 0.8341, 0.6711, 0.6142], ["Si", 0.831, 0.1716, 0.6124], ["C", 0.1684, 0.6683, 0.5984], ["C", 0.3321, 0.002, 0.5993], ["C", 0.1629, 0.1659, 0.5995], ["C", 0.3318, 0.5004, 0.6001], ["C", 0.4997, 0.8384, 0.5995], ["C", 0.4962, 0.3347, 0.5994], ["C", 0.6665, 0.6686, 0.5987], ["C", 0.8319, 0.0035, 0.5985], ["C", 0.666, 0.1739, 0.5996], ["C", 0.8348, 0.5046, 0.5998], ["C", 0.0006, 0.8363, 0.6003], ["C", 0.0005, 0.3352, 0.5995], ["Si", 0.1669, 0.6669, 0.5567], ["Si", 0.3331, 0.0002, 0.5569], ["Si", 0.1658, 0.1663, 0.557], ["Si", 0.3327, 0.4996, 0.5571], ["Si", 0.4997, 0.8344, 0.5568], ["Si", 0.4994, 0.3335, 0.5571], ["Si", 0.6667, 0.6666, 0.5567], ["Si", 0.8333, 0.0006, 0.5566], ["Si", 0.6665, 0.1684, 0.5571], ["Si", 0.8335, 0.5008, 0.5574], ["Si", 0.0, 0.8337, 0.5573], ["Si", 0.0002, 0.3337, 0.557], ["C", 0.1667, 0.5, 0.5428], ["C", 0.3333, 0.8333, 0.5428], ["C", 0.1667, 1.0, 0.5428], ["C", 0.3333, 0.3333, 0.5428], ["C", 0.5, 0.6667, 0.5428], ["C", 0.5, 0.1667, 0.5428], ["C", 0.6667, 0.5, 0.5428], ["C", 0.8333, 0.8333, 0.5428], ["C", 0.6667, 1.0, 0.5428], ["C", 0.8333, 0.3333, 0.5428], ["C", 0.0, 0.6667, 0.5428], ["C", 0.0, 0.1667, 0.5428], ["Si", 0.1667, 0.5, 0.5005], ["Si", 0.3333, 0.8333, 0.5005], ["Si", 0.1667, 1.0, 0.5005], ["Si", 0.3333, 0.3333, 0.5005], ["Si", 0.5, 0.6667, 0.5005], ["Si", 0.5, 0.1667, 0.5005], ["Si", 0.6667, 0.5, 0.5005], ["Si", 0.8333, 0.8333, 0.5005], ["Si", 0.6667, 1.0, 0.5005], ["Si", 0.8333, 0.3333, 0.5005], ["Si", 0.0, 0.6667, 0.5005], ["Si", 0.0, 0.1667, 0.5005], ["C", 0.1667, 0.6667, 0.4864], ["C", 0.3333, 0.0, 0.4864], ["C", 0.1667, 0.1667, 0.4864], ["C", 0.3333, 0.5, 0.4864], ["C", 0.5, 0.8333, 0.4864], ["C", 0.5, 0.3333, 0.4864], ["C", 0.6667, 0.6667, 0.4864], ["C", 0.8333, 0.0, 0.4864], ["C", 0.6667, 0.1667, 0.4864], ["C", 0.8333, 0.5, 0.4864], ["C", 0.0, 0.8333, 0.4864], ["C", 0.0, 0.3333, 0.4864], ["Si", 0.1667, 0.6667, 0.4441], ["Si", 0.3333, 0.0, 0.4441], ["Si", 0.1667, 0.1667, 0.4441], ["Si", 0.3333, 0.5, 0.4441], ["Si", 0.5, 0.8333, 0.4441], ["Si", 0.5, 0.3333, 0.4441], ["Si", 0.6667, 0.6667, 0.4441], ["Si", 0.8333, 0.0, 0.4441], ["Si", 0.6667, 0.1667, 0.4441], ["Si", 0.8333, 0.5, 0.4441], ["Si", 0.0, 0.8333, 0.4441], ["Si", 0.0, 0.3333, 0.4441], ["C", 1.0, 0.5, 0.4302], ["C", 0.1667, 0.8333, 0.4302], ["C", 0.0, 0.0, 0.4302], ["C", 0.1667, 0.3333, 0.4302], ["C", 0.3333, 0.6667, 0.4302], ["C", 0.3333, 0.1667, 0.4302], ["C", 0.5, 0.5, 0.4302], ["C", 0.6667, 0.8333, 0.4302], ["C", 0.5, 1.0, 0.4302], ["C", 0.6667, 0.3333, 0.4302], ["C", 0.8333, 0.6667, 0.4302], ["C", 0.8333, 0.1667, 0.4302], ["Si", 1.0, 0.5, 0.3878], ["Si", 0.1667, 0.8333, 0.3878], ["Si", 0.0, 0.0, 0.3878], ["Si", 0.1667, 0.3333, 0.3878], ["Si", 0.3333, 0.6667, 0.3878], ["Si", 0.3333, 0.1667, 0.3878], ["Si", 0.5, 0.5, 0.3878], ["Si", 0.6667, 0.8333, 0.3878], ["Si", 0.5, 1.0, 0.3878], ["Si", 0.6667, 0.3333, 0.3878], ["Si", 0.8333, 0.6667, 0.3878], ["Si", 0.8333, 0.1667, 0.3878], ["C", 0.1667, 0.6667, 0.3737], ["C", 0.3333, 0.0, 0.3737], ["C", 0.1667, 0.1667, 0.3737], ["C", 0.3333, 0.5, 0.3737], ["C", 0.5, 0.8333, 0.3737], ["C", 0.5, 0.3333, 0.3737], ["C", 0.6667, 0.6667, 0.3737], ["C", 0.8333, 0.0, 0.3737], ["C", 0.6667, 0.1667, 0.3737], ["C", 0.8333, 0.5, 0.3737], ["C", 0.0, 0.8333, 0.3737], ["C", 0.0, 0.3333, 0.3737], ["H", 0.1667, 0.6667, 0.3498], ["H", 0.3333, 0.0, 0.3498], ["H", 0.1667, 0.1667, 0.3498], ["H", 0.3333, 0.5, 0.3498], ["H", 0.5, 0.8333, 0.3498], ["H", 0.5, 0.3333, 0.3498], ["H", 0.6667, 0.6667, 0.3498], ["H", 0.8333, 0.0, 0.3498], ["H", 0.6667, 0.1667, 0.3498], ["H", 0.8333, 0.5, 0.3498], ["H", 0.0, 0.8333, 0.3498], ["H", 0.0, 0.3333, 0.3498], ["Si", 0.0059, 0.5052, 0.999], ["Si", 0.1646, 0.8282, 0.9992], ["Si", 0.0003, 0.9975, 0.0013], ["Si", 0.1673, 0.3352, 0.0011], ["Si", 0.3349, 0.6685, 0.0002], ["Si", 0.3298, 0.1678, 0.002], ["Si", 0.5035, 0.5075, 0.9994], ["Si", 0.6693, 0.8375, 0.001], ["Si", 0.5011, 0.0072, 0.0005], ["Si", 0.6685, 0.3365, 0.0009], ["Si", 0.8322, 0.6648, 0.9981], ["Si", 0.8322, 0.1653, 0.001], ["C", 0.1692, 0.6669, 0.0147], ["C", 0.3317, 0.0006, 0.0134], ["C", 0.1654, 0.1673, 0.0151], ["C", 0.3354, 0.5013, 0.014], ["C", 0.5018, 0.839, 0.0138], ["C", 0.4998, 0.3368, 0.0135], ["C", 0.669, 0.6699, 0.0139], ["C", 0.835, 0.0009, 0.0147], ["C", 0.6677, 0.17, 0.0147], ["C", 0.836, 0.5018, 0.0133], ["C", 0.9982, 0.8298, 0.0136], ["C", 0.9996, 0.3349, 0.0134], ["Si", 0.1669, 0.6665, 0.0564], ["Si", 0.3329, 0.9995, 0.0563], ["Si", 0.1664, 0.1667, 0.057], ["Si", 0.334, 0.5002, 0.0564], ["Si", 0.5001, 0.8345, 0.0563], ["Si", 0.4999, 0.3345, 0.0564], ["Si", 0.6673, 0.6672, 0.0563], ["Si", 0.8335, 0.9999, 0.0568], ["Si", 0.6669, 0.1673, 0.0568], ["Si", 0.8342, 0.5007, 0.056], ["Si", 0.9991, 0.8319, 0.056], ["Si", 0.9999, 0.334, 0.0562], ["C", 0.1667, 0.5, 0.0703], ["C", 0.3333, 0.8333, 0.0703], ["C", 0.1667, 1.0, 0.0703], ["C", 0.3333, 0.3333, 0.0703], ["C", 0.5, 0.6667, 0.0703], ["C", 0.5, 0.1667, 0.0703], ["C", 0.6667, 0.5, 0.0703], ["C", 0.8333, 0.8333, 0.0703], ["C", 0.6667, 1.0, 0.0703], ["C", 0.8333, 0.3333, 0.0703], ["C", 0.0, 0.6667, 0.0703], ["C", 0.0, 0.1667, 0.0703], ["Si", 0.1667, 0.5, 0.1127], ["Si", 0.3333, 0.8333, 0.1127], ["Si", 0.1667, 1.0, 0.1127], ["Si", 0.3333, 0.3333, 0.1127], ["Si", 0.5, 0.6667, 0.1127], ["Si", 0.5, 0.1667, 0.1127], ["Si", 0.6667, 0.5, 0.1127], ["Si", 0.8333, 0.8333, 0.1127], ["Si", 0.6667, 1.0, 0.1127], ["Si", 0.8333, 0.3333, 0.1127], ["Si", 0.0, 0.6667, 0.1127], ["Si", 0.0, 0.1667, 0.1127], ["C", 0.1667, 0.6667, 0.1268], ["C", 0.3333, 0.0, 0.1268], ["C", 0.1667, 0.1667, 0.1268], ["C", 0.3333, 0.5, 0.1268], ["C", 0.5, 0.8333, 0.1268], ["C", 0.5, 0.3333, 0.1268], ["C", 0.6667, 0.6667, 0.1268], ["C", 0.8333, 0.0, 0.1268], ["C", 0.6667, 0.1667, 0.1268], ["C", 0.8333, 0.5, 0.1268], ["C", 0.0, 0.8333, 0.1268], ["C", 0.0, 0.3333, 0.1268], ["Si", 0.1667, 0.6667, 0.169], ["Si", 0.3333, 0.0, 0.169], ["Si", 0.1667, 0.1667, 0.169], ["Si", 0.3333, 0.5, 0.169], ["Si", 0.5, 0.8333, 0.169], ["Si", 0.5, 0.3333, 0.169], ["Si", 0.6667, 0.6667, 0.169], ["Si", 0.8333, 0.0, 0.169], ["Si", 0.6667, 0.1667, 0.169], ["Si", 0.8333, 0.5, 0.169], ["Si", 0.0, 0.8333, 0.169], ["Si", 0.0, 0.3333, 0.169], ["C", 1.0, 0.5, 0.183], ["C", 0.1667, 0.8333, 0.183], ["C", 0.0, 0.0, 0.183], ["C", 0.1667, 0.3333, 0.183], ["C", 0.3333, 0.6667, 0.183], ["C", 0.3333, 0.1667, 0.183], ["C", 0.5, 0.5, 0.183], ["C", 0.6667, 0.8333, 0.183], ["C", 0.5, 1.0, 0.183], ["C", 0.6667, 0.3333, 0.183], ["C", 0.8333, 0.6667, 0.183], ["C", 0.8333, 0.1667, 0.183], ["Si", 1.0, 0.5, 0.2253], ["Si", 0.1667, 0.8333, 0.2253], ["Si", 0.0, 0.0, 0.2253], ["Si", 0.1667, 0.3333, 0.2253], ["Si", 0.3333, 0.6667, 0.2253], ["Si", 0.3333, 0.1667, 0.2253], ["Si", 0.5, 0.5, 0.2253], ["Si", 0.6667, 0.8333, 0.2253], ["Si", 0.5, 1.0, 0.2253], ["Si", 0.6667, 0.3333, 0.2253], ["Si", 0.8333, 0.6667, 0.2253], ["Si", 0.8333, 0.1667, 0.2253], ["C", 0.1667, 0.6667, 0.2394], ["C", 0.3333, 0.0, 0.2394], ["C", 0.1667, 0.1667, 0.2394], ["C", 0.3333, 0.5, 0.2394], ["C", 0.5, 0.8333, 0.2394], ["C", 0.5, 0.3333, 0.2394], ["C", 0.6667, 0.6667, 0.2394], ["C", 0.8333, 0.0, 0.2394], ["C", 0.6667, 0.1667, 0.2394], ["C", 0.8333, 0.5, 0.2394], ["C", 0.0, 0.8333, 0.2394], ["C", 0.0, 0.3333, 0.2394], ["H", 0.1667, 0.6667, 0.2634], ["H", 0.3333, 0.0, 0.2634], ["H", 0.1667, 0.1667, 0.2634], ["H", 0.3333, 0.5, 0.2634], ["H", 0.5, 0.8333, 0.2634], ["H", 0.5, 0.3333, 0.2634], ["H", 0.6667, 0.6667, 0.2634], ["H", 0.8333, 0.0, 0.2634], ["H", 0.6667, 0.1667, 0.2634], ["H", 0.8333, 0.5, 0.2634], ["H", 0.0, 0.8333, 0.2634], ["H", 0.0, 0.3333, 0.2634], ["Al", 0.0353, 0.0612, 0.7293], ["O", 0.9318, 0.8862, 0.7114], ["O", 0.7235, 0.5886, 0.9024], ["O", 0.5851, 0.1249, 0.702], ["Al", 0.4184, 0.4581, 0.7832], ["O", 0.0949, 0.5671, 0.8058], ["O", 0.4124, 0.2428, 0.6996], ["O", 0.8148, 0.1465, 0.9646], ["O", 0.7384, 0.1315, 0.9122], ["O", 0.4273, 0.593, 0.908], ["La", 0.9769, 0.3217, 0.9263], ["Al", 0.8207, 0.8649, 0.6781], ["O", 0.1352, 0.7609, 0.7559], ["O", 0.1629, 0.3202, 0.9644], ["Al", 0.8639, 0.6552, 0.8218], ["O", 0.9602, 0.1095, 0.7607], ["Al", 0.2894, 0.5772, 0.7217], ["O", 0.1557, 0.3083, 0.6513], ["Al", 0.6645, 0.0384, 0.6754], ["O", 0.5169, 0.0397, 0.9629], ["O", 0.1781, 0.8202, 0.6496], ["O", 0.4147, 0.9987, 0.7519], ["O", 0.4981, 0.1773, 0.8144], ["Al", 0.1835, 0.4704, 0.7895], ["O", 0.7817, 0.5778, 0.7882], ["Al", 0.6604, 0.5009, 0.94], ["O", 0.6605, 0.3706, 0.6504], ["O", 0.1647, 0.6242, 0.7035], ["O", 0.1604, 0.4994, 0.751], ["O", 0.6502, 0.3357, 0.964], ["Al", 0.5832, 0.2875, 0.7171], ["O", 0.5284, 0.8605, 0.6909], ["Al", 0.6656, 0.235, 0.8369], ["O", 0.578, 0.0535, 0.8536], ["Al", 0.2433, 0.9042, 0.8995], ["Al", 0.2359, 0.9411, 0.7389], ["O", 0.0144, 0.0055, 0.9649], ["O", 0.3037, 0.9353, 0.7021], ["O", 0.2696, 0.9331, 0.8601], ["Al", 0.8117, 0.5013, 0.8831], ["O", 0.0663, 0.8277, 0.9132], ["O", 0.6863, 0.4681, 0.7061], ["O", 0.4834, 0.425, 0.8156], ["Al", 0.1568, 0.1655, 0.9484], ["O", 0.4174, 0.7547, 0.8599], ["O", 0.3385, 0.6709, 0.6504], ["Al", 0.3919, 0.7344, 0.8981], ["O", 0.3954, 0.0765, 0.9104], ["O", 0.115, 0.1985, 0.7005], ["O", 0.8199, 0.0331, 0.6917], ["Al", 0.5065, 0.6867, 0.6736], ["O", 0.1576, 0.8079, 0.9638], ["Al", 0.5332, 0.1121, 0.7791], ["O", 0.3496, 0.6635, 0.9646], ["O", 0.691, 0.8321, 0.7688], ["Al", 0.1369, 0.9524, 0.8384], ["O", 0.8161, 0.6455, 0.9613], ["Al", 0.4089, 0.8995, 0.8424], ["Al", 0.4778, 0.2444, 0.8883], ["Al", 0.1726, 0.666, 0.6652], ["O", 0.1972, 0.1151, 0.8172], ["O", 0.3755, 0.28, 0.8642], ["O", 0.0234, 0.5154, 0.6495], ["O", 0.6488, 0.3331, 0.8695], ["Al", 0.4976, 0.6836, 0.9439], ["O", 0.0453, 0.8008, 0.8142], ["Al", 0.7694, 0.4179, 0.7743], ["O", 0.339, 0.8689, 0.8068], ["O", 0.8236, 0.6787, 0.6509], ["O", 0.0553, 0.323, 0.8131], ["O", 0.765, 0.9449, 0.8727], ["Al", 0.6524, 0.0078, 0.9426], ["O", 0.3585, 0.5065, 0.6957], ["Al", 0.4551, 0.9217, 0.7191], ["O", 0.9713, 0.999, 0.6508], ["Al", 0.4011, 0.0879, 0.6765], ["O", 0.5361, 0.8519, 0.9213], ["O", 0.0209, 0.5157, 0.9624], ["O", 0.7882, 0.339, 0.8071], ["La", 0.5224, 0.5693, 0.8606], ["O", 0.3206, 0.1665, 0.9639], ["Al", 0.069, 0.6747, 0.9343], ["O", 0.166, 0.0451, 0.749], ["Al", 0.3805, 0.2429, 0.8259], ["O", 0.5092, 0.0325, 0.6503], ["Al", 0.9534, 0.4056, 0.8276], ["O", 0.2383, 0.3284, 0.7798], ["O", 0.5161, 0.5604, 0.753], ["O", 0.3194, 0.1572, 0.6501], ["Al", 0.1634, 0.751, 0.7956], ["O", 0.2398, 0.7403, 0.9102], ["Al", 0.9829, 0.159, 0.6703], ["O", 0.664, 0.837, 0.6485], ["O", 0.0688, 0.153, 0.9152], ["Al", 0.7353, 0.09, 0.8742], ["Al", 0.0664, 0.5883, 0.738], ["O", 0.0045, 0.9362, 0.8629], ["O", 0.8874, 0.4896, 0.7446], ["Al", 0.6723, 0.5283, 0.6701], ["Al", 0.8509, 0.9111, 0.8434], ["O", 0.3804, 0.6017, 0.7954], ["O", 0.4086, 0.749, 0.7393], ["O", 0.8456, 0.2633, 0.8564], ["O", 0.5195, 0.3372, 0.9221], ["O", 0.8307, 0.1716, 0.6495], ["Al", 0.077, 0.1735, 0.7958], ["O", 0.6048, 0.2831, 0.7573], ["O", 0.8987, 0.5479, 0.8477], ["O", 0.6648, 0.8432, 0.9636], ["O", 0.5074, 0.5163, 0.6505], ["O", 0.898, 0.0241, 0.8126], ["Al", 0.5065, 0.716, 0.7665], ["Al", 0.2937, 0.3126, 0.6835], ["La", 0.7709, 0.6768, 0.7389], ["O", 0.938, 0.5164, 0.9103], ["O", 0.527, 0.5365, 0.9617], ["O", 0.6647, 0.0666, 0.7854], ["Al", 0.4809, 0.181, 0.945], ["Al", 0.7905, 0.0125, 0.78], ["O", 0.6649, 0.6941, 0.6917], ["La", 0.9, 0.8929, 0.9131], ["O", 0.7542, 0.7193, 0.8384]]}, "structure_after_r2scan": {"lattice_angstrom": [[9.228, 5.328, 0.0], [-9.228, 5.328, 0.0], [0.0, 0.0, 44.695]], "sites_fractional": [["Si", 0.0015, 0.5018, 0.6135], ["Si", 0.1687, 0.8314, 0.6134], ["Si", 0.995, 0.9973, 0.6131], ["Si", 0.1631, 0.3284, 0.6141], ["Si", 0.3341, 0.6666, 0.6124], ["Si", 0.329, 0.1649, 0.6132], ["Si", 0.5004, 0.5012, 0.6123], ["Si", 0.6666, 0.8341, 0.6113], ["Si", 0.4996, 0.0052, 0.6131], ["Si", 0.6658, 0.3405, 0.6143], ["Si", 0.8341, 0.6692, 0.6138], ["Si", 0.8306, 0.1685, 0.6125], ["C", 0.1684, 0.6665, 0.5983], ["C", 0.3323, 0.0007, 0.5993], ["C", 0.1632, 0.164, 0.5993], ["C", 0.3311, 0.4977, 0.6], ["C", 0.4995, 0.836, 0.5994], ["C", 0.4961, 0.3326, 0.5992], ["C", 0.667, 0.6673, 0.5983], ["C", 0.8319, 0.0015, 0.5984], ["C", 0.666, 0.1714, 0.5997], ["C", 0.8348, 0.5029, 0.5996], ["C", 0.0012, 0.834, 0.6001], ["C", 0.9996, 0.3333, 0.5997], ["Si", 0.167, 0.6666, 0.5567], ["Si", 0.3331, 0.0, 0.557], ["Si", 0.1659, 0.166, 0.557], ["Si", 0.3324, 0.4989, 0.5571], ["Si", 0.4996, 0.834, 0.5568], ["Si", 0.4992, 0.333, 0.5571], ["Si", 0.6669, 0.6664, 0.5566], ["Si", 0.8332, 0.0003, 0.5565], ["Si", 0.6666, 0.1679, 0.5571], ["Si", 0.8336, 0.5005, 0.5573], ["Si", 0.0002, 0.8332, 0.5573], ["Si", 0.0001, 0.3333, 0.5572], ["C", 0.1667, 0.5, 0.5428], ["C", 0.3333, 0.8333, 0.5428], ["C", 0.1667, 1.0, 0.5428], ["C", 0.3333, 0.3333, 0.5428], ["C", 0.5, 0.6667, 0.5428], ["C", 0.5, 0.1667, 0.5428], ["C", 0.6667, 0.5, 0.5428], ["C", 0.8333, 0.8333, 0.5428], ["C", 0.6667, 1.0, 0.5428], ["C", 0.8333, 0.3333, 0.5428], ["C", 0.0, 0.6667, 0.5428], ["C", 0.0, 0.1667, 0.5428], ["Si", 0.1667, 0.5, 0.5005], ["Si", 0.3333, 0.8333, 0.5005], ["Si", 0.1667, 1.0, 0.5005], ["Si", 0.3333, 0.3333, 0.5005], ["Si", 0.5, 0.6667, 0.5005], ["Si", 0.5, 0.1667, 0.5005], ["Si", 0.6667, 0.5, 0.5005], ["Si", 0.8333, 0.8333, 0.5005], ["Si", 0.6667, 1.0, 0.5005], ["Si", 0.8333, 0.3333, 0.5005], ["Si", 0.0, 0.6667, 0.5005], ["Si", 0.0, 0.1667, 0.5005], ["C", 0.1667, 0.6667, 0.4864], ["C", 0.3333, 0.0, 0.4864], ["C", 0.1667, 0.1667, 0.4864], ["C", 0.3333, 0.5, 0.4864], ["C", 0.5, 0.8333, 0.4864], ["C", 0.5, 0.3333, 0.4864], ["C", 0.6667, 0.6667, 0.4864], ["C", 0.8333, 0.0, 0.4864], ["C", 0.6667, 0.1667, 0.4864], ["C", 0.8333, 0.5, 0.4864], ["C", 0.0, 0.8333, 0.4864], ["C", 0.0, 0.3333, 0.4864], ["Si", 0.1667, 0.6667, 0.4441], ["Si", 0.3333, 0.0, 0.4441], ["Si", 0.1667, 0.1667, 0.4441], ["Si", 0.3333, 0.5, 0.4441], ["Si", 0.5, 0.8333, 0.4441], ["Si", 0.5, 0.3333, 0.4441], ["Si", 0.6667, 0.6667, 0.4441], ["Si", 0.8333, 0.0, 0.4441], ["Si", 0.6667, 0.1667, 0.4441], ["Si", 0.8333, 0.5, 0.4441], ["Si", 0.0, 0.8333, 0.4441], ["Si", 0.0, 0.3333, 0.4441], ["C", 1.0, 0.5, 0.4302], ["C", 0.1667, 0.8333, 0.4302], ["C", 0.0, 0.0, 0.4302], ["C", 0.1667, 0.3333, 0.4302], ["C", 0.3333, 0.6667, 0.4302], ["C", 0.3333, 0.1667, 0.4302], ["C", 0.5, 0.5, 0.4302], ["C", 0.6667, 0.8333, 0.4302], ["C", 0.5, 1.0, 0.4302], ["C", 0.6667, 0.3333, 0.4302], ["C", 0.8333, 0.6667, 0.4302], ["C", 0.8333, 0.1667, 0.4302], ["Si", 1.0, 0.5, 0.3878], ["Si", 0.1667, 0.8333, 0.3878], ["Si", 0.0, 0.0, 0.3878], ["Si", 0.1667, 0.3333, 0.3878], ["Si", 0.3333, 0.6667, 0.3878], ["Si", 0.3333, 0.1667, 0.3878], ["Si", 0.5, 0.5, 0.3878], ["Si", 0.6667, 0.8333, 0.3878], ["Si", 0.5, 1.0, 0.3878], ["Si", 0.6667, 0.3333, 0.3878], ["Si", 0.8333, 0.6667, 0.3878], ["Si", 0.8333, 0.1667, 0.3878], ["C", 0.1667, 0.6667, 0.3737], ["C", 0.3333, 0.0, 0.3737], ["C", 0.1667, 0.1667, 0.3737], ["C", 0.3333, 0.5, 0.3737], ["C", 0.5, 0.8333, 0.3737], ["C", 0.5, 0.3333, 0.3737], ["C", 0.6667, 0.6667, 0.3737], ["C", 0.8333, 0.0, 0.3737], ["C", 0.6667, 0.1667, 0.3737], ["C", 0.8333, 0.5, 0.3737], ["C", 0.0, 0.8333, 0.3737], ["C", 0.0, 0.3333, 0.3737], ["H", 0.1667, 0.6667, 0.3498], ["H", 0.3333, 0.0, 0.3498], ["H", 0.1667, 0.1667, 0.3498], ["H", 0.3333, 0.5, 0.3498], ["H", 0.5, 0.8333, 0.3498], ["H", 0.5, 0.3333, 0.3498], ["H", 0.6667, 0.6667, 0.3498], ["H", 0.8333, 0.0, 0.3498], ["H", 0.6667, 0.1667, 0.3498], ["H", 0.8333, 0.5, 0.3498], ["H", 0.0, 0.8333, 0.3498], ["H", 0.0, 0.3333, 0.3498], ["Si", 0.0054, 0.5025, 0.9989], ["Si", 0.1642, 0.8253, 0.9987], ["Si", 0.9999, 0.9952, 0.001], ["Si", 0.1666, 0.3324, 0.0007], ["Si", 0.3346, 0.6657, 0.9999], ["Si", 0.3297, 0.1652, 0.0018], ["Si", 0.503, 0.5043, 0.9994], ["Si", 0.6688, 0.8348, 0.0008], ["Si", 0.5008, 0.0042, 0.0004], ["Si", 0.668, 0.3337, 0.0007], ["Si", 0.8313, 0.6623, 0.9978], ["Si", 0.8312, 0.1626, 0.0009], ["C", 0.1691, 0.6649, 0.0145], ["C", 0.3313, 0.998, 0.0132], ["C", 0.1653, 0.1651, 0.015], ["C", 0.3346, 0.4986, 0.0139], ["C", 0.5014, 0.8365, 0.0136], ["C", 0.4995, 0.3344, 0.0135], ["C", 0.6684, 0.6677, 0.0138], ["C", 0.8348, 0.9986, 0.0146], ["C", 0.667, 0.1676, 0.0147], ["C", 0.8356, 0.4996, 0.0131], ["C", 0.9981, 0.828, 0.0132], ["C", 0.9992, 0.3324, 0.0132], ["Si", 0.167, 0.6661, 0.0562], ["Si", 0.3326, 0.9989, 0.0561], ["Si", 0.1664, 0.1664, 0.0568], ["Si", 0.3336, 0.4996, 0.0562], ["Si", 0.5, 0.8341, 0.0562], ["Si", 0.4997, 0.334, 0.0563], ["Si", 0.6673, 0.667, 0.0561], ["Si", 0.8335, 0.9994, 0.0566], ["Si", 0.6668, 0.167, 0.0566], ["Si", 0.8342, 0.5003, 0.0558], ["Si", 0.999, 0.8314, 0.0558], ["Si", 0.9997, 0.3335, 0.056], ["C", 0.1667, 0.5, 0.0703], ["C", 0.3333, 0.8333, 0.0703], ["C", 0.1667, 1.0, 0.0703], ["C", 0.3333, 0.3333, 0.0703], ["C", 0.5, 0.6667, 0.0703], ["C", 0.5, 0.1667, 0.0703], ["C", 0.6667, 0.5, 0.0703], ["C", 0.8333, 0.8333, 0.0703], ["C", 0.6667, 1.0, 0.0703], ["C", 0.8333, 0.3333, 0.0703], ["C", 0.0, 0.6667, 0.0703], ["C", 0.0, 0.1667, 0.0703], ["Si", 0.1667, 0.5, 0.1127], ["Si", 0.3333, 0.8333, 0.1127], ["Si", 0.1667, 1.0, 0.1127], ["Si", 0.3333, 0.3333, 0.1127], ["Si", 0.5, 0.6667, 0.1127], ["Si", 0.5, 0.1667, 0.1127], ["Si", 0.6667, 0.5, 0.1127], ["Si", 0.8333, 0.8333, 0.1127], ["Si", 0.6667, 1.0, 0.1127], ["Si", 0.8333, 0.3333, 0.1127], ["Si", 0.0, 0.6667, 0.1127], ["Si", 0.0, 0.1667, 0.1127], ["C", 0.1667, 0.6667, 0.1268], ["C", 0.3333, 0.0, 0.1268], ["C", 0.1667, 0.1667, 0.1268], ["C", 0.3333, 0.5, 0.1268], ["C", 0.5, 0.8333, 0.1268], ["C", 0.5, 0.3333, 0.1268], ["C", 0.6667, 0.6667, 0.1268], ["C", 0.8333, 0.0, 0.1268], ["C", 0.6667, 0.1667, 0.1268], ["C", 0.8333, 0.5, 0.1268], ["C", 0.0, 0.8333, 0.1268], ["C", 0.0, 0.3333, 0.1268], ["Si", 0.1667, 0.6667, 0.169], ["Si", 0.3333, 0.0, 0.169], ["Si", 0.1667, 0.1667, 0.169], ["Si", 0.3333, 0.5, 0.169], ["Si", 0.5, 0.8333, 0.169], ["Si", 0.5, 0.3333, 0.169], ["Si", 0.6667, 0.6667, 0.169], ["Si", 0.8333, 0.0, 0.169], ["Si", 0.6667, 0.1667, 0.169], ["Si", 0.8333, 0.5, 0.169], ["Si", 0.0, 0.8333, 0.169], ["Si", 0.0, 0.3333, 0.169], ["C", 1.0, 0.5, 0.183], ["C", 0.1667, 0.8333, 0.183], ["C", 0.0, 0.0, 0.183], ["C", 0.1667, 0.3333, 0.183], ["C", 0.3333, 0.6667, 0.183], ["C", 0.3333, 0.1667, 0.183], ["C", 0.5, 0.5, 0.183], ["C", 0.6667, 0.8333, 0.183], ["C", 0.5, 1.0, 0.183], ["C", 0.6667, 0.3333, 0.183], ["C", 0.8333, 0.6667, 0.183], ["C", 0.8333, 0.1667, 0.183], ["Si", 1.0, 0.5, 0.2253], ["Si", 0.1667, 0.8333, 0.2253], ["Si", 0.0, 0.0, 0.2253], ["Si", 0.1667, 0.3333, 0.2253], ["Si", 0.3333, 0.6667, 0.2253], ["Si", 0.3333, 0.1667, 0.2253], ["Si", 0.5, 0.5, 0.2253], ["Si", 0.6667, 0.8333, 0.2253], ["Si", 0.5, 1.0, 0.2253], ["Si", 0.6667, 0.3333, 0.2253], ["Si", 0.8333, 0.6667, 0.2253], ["Si", 0.8333, 0.1667, 0.2253], ["C", 0.1667, 0.6667, 0.2394], ["C", 0.3333, 0.0, 0.2394], ["C", 0.1667, 0.1667, 0.2394], ["C", 0.3333, 0.5, 0.2394], ["C", 0.5, 0.8333, 0.2394], ["C", 0.5, 0.3333, 0.2394], ["C", 0.6667, 0.6667, 0.2394], ["C", 0.8333, 0.0, 0.2394], ["C", 0.6667, 0.1667, 0.2394], ["C", 0.8333, 0.5, 0.2394], ["C", 0.0, 0.8333, 0.2394], ["C", 0.0, 0.3333, 0.2394], ["H", 0.1667, 0.6667, 0.2634], ["H", 0.3333, 0.0, 0.2634], ["H", 0.1667, 0.1667, 0.2634], ["H", 0.3333, 0.5, 0.2634], ["H", 0.5, 0.8333, 0.2634], ["H", 0.5, 0.3333, 0.2634], ["H", 0.6667, 0.6667, 0.2634], ["H", 0.8333, 0.0, 0.2634], ["H", 0.6667, 0.1667, 0.2634], ["H", 0.8333, 0.5, 0.2634], ["H", 0.0, 0.8333, 0.2634], ["H", 0.0, 0.3333, 0.2634], ["Al", 0.0345, 0.0437, 0.7286], ["O", 0.9316, 0.87, 0.7102], ["O", 0.7259, 0.5781, 0.9022], ["O", 0.5871, 0.1103, 0.7023], ["Al", 0.4173, 0.4379, 0.7818], ["O", 0.0916, 0.5461, 0.8046], ["O", 0.409, 0.2225, 0.7001], ["O", 0.8117, 0.1416, 0.9645], ["O", 0.742, 0.1159, 0.9117], ["O", 0.4295, 0.584, 0.9077], ["La", 0.9746, 0.3115, 0.9265], ["Al", 0.8213, 0.8515, 0.6769], ["O", 0.1353, 0.7427, 0.7556], ["O", 0.1611, 0.3151, 0.964], ["Al", 0.8639, 0.6381, 0.8213], ["O", 0.9598, 0.0922, 0.76], ["Al", 0.2899, 0.5609, 0.7207], ["O", 0.1511, 0.299, 0.6511], ["Al", 0.6634, 0.0246, 0.6752], ["O", 0.5158, 0.0339, 0.9626], ["O", 0.1832, 0.8206, 0.6495], ["O", 0.4147, 0.9824, 0.752], ["O", 0.499, 0.1601, 0.8139], ["Al", 0.1816, 0.4499, 0.7885], ["O", 0.7845, 0.5623, 0.7872], ["Al", 0.6589, 0.4939, 0.9397], ["O", 0.6604, 0.3672, 0.6498], ["O", 0.1659, 0.6108, 0.703], ["O", 0.1603, 0.4816, 0.7499], ["O", 0.6488, 0.3305, 0.9638], ["Al", 0.5829, 0.2721, 0.7164], ["O", 0.5263, 0.8468, 0.6904], ["Al", 0.6663, 0.2198, 0.8369], ["O", 0.579, 0.0362, 0.8528], ["Al", 0.2445, 0.8942, 0.8993], ["Al", 0.236, 0.9236, 0.739], ["O", 0.0145, 0.0028, 0.9645], ["O", 0.3027, 0.9181, 0.7021], ["O", 0.2719, 0.9204, 0.8597], ["Al", 0.8118, 0.49, 0.8828], ["O", 0.066, 0.8154, 0.9123], ["O", 0.6806, 0.4539, 0.7054], ["O", 0.4832, 0.4075, 0.8144], ["Al", 0.1577, 0.1617, 0.9481], ["O", 0.4157, 0.7378, 0.8591], ["O", 0.3376, 0.6646, 0.6501], ["Al", 0.3929, 0.7235, 0.8976], ["O", 0.3944, 0.0678, 0.9103], ["O", 0.1135, 0.1808, 0.6999], ["O", 0.8192, 0.0195, 0.6914], ["Al", 0.5058, 0.6755, 0.6726], ["O", 0.1574, 0.8029, 0.9633], ["Al", 0.5366, 0.0981, 0.7784], ["O", 0.3503, 0.6597, 0.9643], ["O", 0.6901, 0.8131, 0.7685], ["Al", 0.1375, 0.9356, 0.8379], ["O", 0.8136, 0.6412, 0.961], ["Al", 0.4085, 0.8843, 0.8418], ["Al", 0.4783, 0.2359, 0.8882], ["Al", 0.1747, 0.6638, 0.6654], ["O", 0.1986, 0.0982, 0.8166], ["O", 0.3766, 0.2683, 0.8634], ["O", 0.0232, 0.5171, 0.6493], ["O", 0.6496, 0.3178, 0.8696], ["Al", 0.4965, 0.6761, 0.9437], ["O", 0.0459, 0.7833, 0.8138], ["Al", 0.7708, 0.4021, 0.7735], ["O", 0.337, 0.8476, 0.8065], ["O", 0.8235, 0.6768, 0.6508], ["O", 0.0552, 0.3037, 0.8124], ["O", 0.7635, 0.9262, 0.8721], ["Al", 0.6509, 0.9987, 0.9427], ["O", 0.3557, 0.4879, 0.6947], ["Al", 0.4564, 0.9075, 0.7191], ["O", 0.9714, 0.9917, 0.6501], ["Al", 0.3922, 0.0698, 0.6759], ["O", 0.5346, 0.8439, 0.9207], ["O", 0.0207, 0.5103, 0.9622], ["O", 0.7869, 0.3216, 0.8064], ["La", 0.5176, 0.5599, 0.8582], ["O", 0.3203, 0.1625, 0.9637], ["Al", 0.0715, 0.6658, 0.9341], ["O", 0.1629, 0.0252, 0.7486], ["Al", 0.3819, 0.2264, 0.8256], ["O", 0.5065, 0.0246, 0.6502], ["Al", 0.952, 0.3856, 0.8268], ["O", 0.2368, 0.3093, 0.7785], ["O", 0.5137, 0.5432, 0.752], ["O", 0.3184, 0.1553, 0.6504], ["Al", 0.162, 0.7313, 0.7953], ["O", 0.2406, 0.7296, 0.9096], ["Al", 0.9808, 0.1482, 0.6702], ["O", 0.664, 0.8316, 0.6482], ["O", 0.0706, 0.1464, 0.9147], ["Al", 0.7355, 0.0728, 0.8737], ["Al", 0.0663, 0.571, 0.7373], ["O", 0.0053, 0.9206, 0.8622], ["O", 0.8866, 0.4716, 0.7433], ["Al", 0.6712, 0.5216, 0.6697], ["Al", 0.8515, 0.8942, 0.843], ["O", 0.3788, 0.581, 0.7949], ["O", 0.4096, 0.7323, 0.7387], ["O", 0.8449, 0.2447, 0.8554], ["O", 0.5187, 0.3294, 0.9216], ["O", 0.8283, 0.1622, 0.6497], ["Al", 0.0775, 0.1543, 0.7952], ["O", 0.6054, 0.2677, 0.7567], ["O", 0.8959, 0.5304, 0.8472], ["O", 0.6637, 0.8395, 0.9633], ["O", 0.5105, 0.5161, 0.6496], ["O", 0.8986, 0.0049, 0.8118], ["Al", 0.5051, 0.6982, 0.7663], ["Al", 0.2908, 0.2929, 0.6828], ["La", 0.7694, 0.6605, 0.7381], ["O", 0.9413, 0.5065, 0.9095], ["O", 0.5257, 0.5304, 0.9616], ["O", 0.6658, 0.0493, 0.784], ["Al", 0.4792, 0.1745, 0.9449], ["Al", 0.7909, 0.9944, 0.7794], ["O", 0.6635, 0.683, 0.6913], ["La", 0.9027, 0.8845, 0.9132], ["O", 0.7536, 0.7029, 0.8374]]}, "definitions": "The barrier for holes is the channel's valence edge less the insulator's, and that for electrons is the insulator's conduction edge less the channel's. By our own rule, the glass's valence edge passes over one filled level for every 20 anions, which in oxides usually puts it 0.2 to 0.7 eV under the highest, and with nitrogen can put it further. Its conduction edge passes over up to as many empty levels that are spread over fewer than ten atoms.", "run_times": ["r²SCAN and HSE06 on the channel's crystal (8 atoms): 8 s on 16 vCPUs (Intel Xeon).", "melt, quench and vibrations of the glass with PET-MAD, 6 runs (120 atoms): 2,777 to 2,895 s each on 4 vCPUs (AMD EPYC).", "r²SCAN relaxation of the glass in the DFT code, 6 runs (120 atoms): 106 to 367 s each on 16 vCPUs (AMD EPYC, Intel Xeon).", "levels of the glass in the DFT code, once with HSE06 and twice with dielectric-dependent PBE0, 6 runs (120 atoms): 172 to 497 s each on 16 vCPUs (AMD EPYC, Intel Xeon).", "melt and quench of the insulator on the channel with PET-MAD, 10 runs (290 atoms): 788 to 1,749 s each on 16 vCPUs (AMD EPYC, Intel Xeon).", "r²SCAN relaxation of the stack in the DFT code, 10 runs (386 atoms): 160 to 285 s each on 16 vCPUs (AMD EPYC, Intel Xeon)."]}